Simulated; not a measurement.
{"formula": "SrSe", "space_group": "Fm-3m", "property": "the electronic and static permittivities, Born charges and optical vibrations at Γ", "method": {"name": "the dielectric response, starting from the crystal as relaxed in HSE06+D3", "program": "our DFT code", "run_in": "HSE06+D3", "as_run": ["Our DFT code calculated the response to a field and the vibrations at Γ by perturbation theory in HSE06+D3, for the relaxed crystal."], "by_quantity": ["birefringence: HSE06+D3, of the electrons alone, at long wavelengths; in size", "refractive index: HSE06+D3, of the electrons alone, at long wavelengths"], "in_general": "Perturbation theory gives the electronic permittivity and, except in most magnets, the Born charges. Where it can't take the ground state's functional, another stands in. Harmonic vibrations give the ions' part. Against measurements, r²SCAN's electronic permittivity was typically 5% off (HSE06's 2%), at worst 31% high or 66% low, and the top frequency 3%. Across 120 crystals, r²SCAN's static permittivity was typically 4% off below 20, and 21% above. Our DFT code gives the electrons' response and force constants. A repeat uses VASP. Our own scripts take slopes where runs give only forces or Berry phases, impose symmetry and sum rules, find the modes, and apply Gonze and Lee's formulas."}, "notes": ["Our DFT code calculated the response to a field and the vibrations at Γ by perturbation theory in HSE06+D3, for the relaxed crystal."], "structure": {"cell": {"a": 6.161}, "sites": [["Sr", "4a", 0, 0, 0], ["Se", "4b", 0.5, 0.5, 0.5]], "relaxed_in": "HSE06+D3", "starting_structure": "a measured one from the Crystallography Open Database"}, "values": {"electronic_permittivity": 4.75, "static_permittivity": 9.8, "refractive_index": 2.179, "birefringence": 0, "lowest_optical_vibration_at_Γ_in_cm⁻¹": 149, "highest_vibration_at_Γ_without_the_longitudinal_shift_in_cm⁻¹": 149, "highest_vibration_at_Γ_with_the_longitudinal_shift_in_cm⁻¹": 213}, "notes_on_the_results": {"notes": ["Electronic permittivity ε∞, with the ions held: 4.75. Well below the gap and above the vibrations, the mean gives a refractive index of 2.179.", "Born charges in e, as means over directions: Sr +2.34, Se −2.34.", "Static permittivity, with the ions free and the cell held: 9.77. The ions' part comes from the vibration at 149 cm⁻¹, whose kinetic energy is 53% Se and 47% Sr.", "Optical vibrations at Γ, without the longitudinal shift, in cm⁻¹: 149* (×3). Those marked * are infrared-active. With the field that a long polar wave brings, the highest frequency in any direction is 213 cm⁻¹."]}, "run_times": {"this_calculation": ["Our DFT code, HSE06+D3 DFPT Γ-point phonons with their ground state (2 atoms, 6×6×6 k-mesh): 37 s on 16 vCPUs (Intel Xeon).", "Our DFT code, HSE06 single point (2 atoms, 4×4×4 k-mesh): 5 s on 16 vCPUs (Intel Xeon).", "Our DFT code, HSE06 DFPT permittivity and Born charges with their ground state (2 atoms, 4×4×4 k-mesh, 6×6×6 k-mesh for the field's response in a reduced basis, 3×3×3 k-mesh for the exact exchange in that response): 1.9 min on 16 vCPUs (Intel Xeon).", "Together these used 41 vCPU-minutes."]}}